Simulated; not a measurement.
{"property": "adsorption energy beyond DFT", "adsorbate": "SiH4", "adsorbate_name": "silane", "adsorbate_formula": "H4Si", "surface": "α-quartz SiO₂(0001) with 9.7 geminal silanols per nm²", "series": ["Adsorption of the hydrides of Si, P, S and Cl on α-quartz SiO₂(0001) with 9.7 geminal silanols per nm², changing the element", "Adsorption of the chlorosilanes on α-quartz SiO₂(0001) with 9.7 geminal silanols per nm², changing the number of Cl", "Adsorption of the methylsilanes on α-quartz SiO₂(0001) with 9.7 geminal silanols per nm², changing the number of methyl groups", "Adsorption of the dimethylaminosilanes on α-quartz SiO₂(0001) with 9.7 geminal silanols per nm², changing the number of amino groups", "Adsorption of SiHx on α-quartz SiO₂(0001) with 9.7 geminal silanols per nm², changing the number of H", "Adsorption of the compounds SiX4 on α-quartz SiO₂(0001) with 9.7 geminal silanols per nm², changing the ligands", "Adsorption of the compounds MH4 on α-quartz SiO₂(0001) with 9.7 geminal silanols per nm², changing the central atom M", "Adsorption of SiH4 on hydroxylated SiO₂, changing its form and face", "Adsorption of SiH4 on α-quartz SiO₂(0001), changing how the surface is ended"], "definition": "The energy of the slab with one adsorbate, less those of the relaxed clean slab and the free adsorbate, so that a negative one means binding. It has no zero-point, thermal or spin–orbit term.", "slab": "The slab was cut from the bulk crystal, with five planes of Si. Its lowest layers are held at the bulk's places, and their cut bonds are capped with OH. Its top was annealed with the learned potential PET-MAD-S 1.6, and r²SCAN+rVV10 then chose among several forms. Its cell has 35 Si, 84 O and 28 H, and one adsorbate on one side, which is 0.70 per nm².", "structures": "A value beyond DFT is from single points on r²SCAN+rVV10's lattice and structures, and not at its own minimum. The structure with the adsorbate is the lowest found in which it stays whole, from poses that learned potentials proposed. No atom of it is within bonding distance of the surface, and it has no ordinary hydrogen bond.", "methods": {"RPA": "Exact exchange and the RPA's correlation on PBEsol's orbitals, with PAW, cutoffs of 570 eV for the orbitals and 200 eV for the response, and the DFT code's own corrections for that cutoff and for the mesh. It takes the whole slab, without spin, in a cell 24 Å high, with the Γ point, and the free adsorbate in a box. rSE adds renormalised single excitations.", "CCSD(T)-corrected": "The slab's value in RPA+rSE, plus CCSD(T)'s less RPA+rSE's on the slab's atoms that lie round the adsorbate, which are cut alike from the clean slab. With H on their 10 cut bonds they make a cluster of 4 separate pieces, H8O9Si3, H4O2Si, H4OSi and H2O. CCSD(T) is MP2, extrapolated from triple- and quadruple-zeta sets with half of the counterpoise correction, plus its difference from MP2 in the smaller set, with frozen cores, frozen natural orbitals and a tolerance of 1 meV. The sets are correlation-consistent, with diffuse functions on O. The cluster's RPA is extrapolated like its MP2, and its functionals take the larger set.", "the functionals": "Plane-wave PAW DFT, with a dipole correction and Gaussian smearing of 0.01 eV, extrapolated to none. r²SCAN+rVV10 relaxed the slabs at a cutoff of 570 eV with the Γ point. rev-vdW-DF2, RPBE-D3, HSE06-D3 and ωB97M-V are self-consistent single points on those structures, at 510 eV (570 for ωB97M-V). D3 is the dftd3 library's, with zero damping for RPBE and Becke–Johnson damping for HSE06. The free adsorbate is in a box, at Γ. The DFT code's cutoffs are the middle of a smooth edge, and its single points have its search for lower electronic states. The slab's runs have no spin, and that with the adsorbate was tested for a magnetic state."}, "known_errors": {"beyond DFT": "This sort of face and adsorbate is unchecked against measurements. Against 14 measured energies of small molecules on hydroxylated silica, CCSD(T)-corrected erred by 0.43 eV (79%) on average, nearly all by binding too strongly, which missed our marks; r²SCAN+rVV10 erred by 0.51 eV (95%) in the same cases. All but one set a powder against the best site of one patch of glass, which is a hollow or a strained Si. In tests of convergence alone, a finer mesh or a higher response cutoff moved the RPA by 0.01 eV (1%) on average. A larger cluster moved the corrected value by 0.01 eV (1%). It also keeps the difference between RPA+rSE in plane waves and in Gaussians, which was 0.02 eV (2%) on average and 0.09 eV at most.", "the functionals": "Against 14 measured energies of small molecules on hydroxylated silica, r²SCAN+rVV10 failed our check. It missed them by 0.51 eV on average (95% of their mean), mostly binding too strongly, and changes between like cases by 0.30 eV (326%). The other methods' errors in the energies were 83% in rev-vdW-DF2, 78% in RPBE-D3, 101% in HSE06-D3 and 93% in ωB97M-V. All but one of those cases set a powder against the best site of a small patch of glass, which has deep hollows and strained Si. They leave out additions across a Si–O bond, by a rule made after the first results. On quartz, the one crystal, r²SCAN+rVV10's error was 5%. None of those adsorbates had Si. In 76 adsorptions of molecules on silicon and, less often, its oxide and nitride, mostly weak ones, the mean differences from our values corrected to CCSD(T) were 8% (0.05 eV) for r²SCAN+rVV10, 10% for rev-vdW-DF2, 12% for ωB97M-V, 15% for RPBE-D3 and 17% for HSE06-D3. In 70 random cases, two searches that were at least as thorough as this one differed by over 0.05 eV in five (by up to 1.2 eV, or about 50%), and in a sixth only one of them found a minimum with the molecule whole. So a lower structure is missed in a few per cent or more. In 25 cases, 1.3 to 2 times the area moved the energy by 0.02 eV on average (1%), and 0.19 at most. In 27 cases on nine crystalline faces, a slab half as thick again moved it by 0.01 eV on average (1%) and 0.08 at most, but on rutile TiO₂(110) the thickness moved it by up to 0.3 eV (12%)."}, "adsorption_energy_eV": {"CCSD(T)-corrected": -0.17, "RPA+rSE": -0.19, "RPA": -0.13, "r²SCAN+rVV10": -0.21, "rev-vdW-DF2": -0.17, "RPBE-D3": -0.18, "HSE06-D3": -0.22, "ωB97M-V": -0.22}, "agreement": "All the methods agree on the sign.", "parts_of_RPA+rSE_eV": {"without_correlation": 0.2, "RPA_correlation": -0.33, "single_excitations": -0.06}, "the_cluster": {"adsorption_energy_on_it_alone_eV": {"r²SCAN+rVV10": -0.18, "ωB97M-V": -0.18, "Hartree–Fock": 0.11, "MP2": -0.14, "RPA": -0.1, "RPA+rSE": -0.16, "CCSD(T)": -0.15}, "the_slab's_CCSD(T)_value_with_r²SCAN+rVV10_in_place_of_RPA+rSE_eV": -0.18, "whole_counterpoise_correction_of_extrapolated_MP2_eV": 0.004, "largest_T1_diagnostic": 0.012, "structure": {"about": "In Å, with z along the outward normal. The cluster's last 10 H are its caps.", "adsorbate": ["Si 0.00 0.00 0.00", "H 1.12 0.27 0.93", "H 0.53 -0.02 -1.38", "H -1.01 1.08 0.11", "H -0.61 -1.31 0.31"], "cluster": ["O -0.88 1.02 -6.02", "Si 0.42 0.34 -5.36", "O 1.49 1.43 -4.84", "O -2.20 -1.75 -4.84", "O -0.03 -0.50 -4.06", "O 3.65 2.70 -4.04", "Si -1.28 -1.40 -3.56", "Si -2.20 3.38 -3.56", "Si 3.32 -2.99 -3.55", "Si 2.40 1.79 -3.55", "O -2.19 -0.51 -2.54", "O -3.12 4.28 -2.54", "O 2.40 -2.10 -2.54", "O 1.48 2.69 -2.54", "H -3.15 -0.70 -2.55", "H -4.08 4.08 -2.55", "H 1.44 -2.28 -2.55", "H 0.52 2.48 -2.55", "O -1.45 2.13 -2.85", "O 3.15 0.54 -2.84", "O 2.22 5.32 -2.84", "O -0.54 -2.66 -2.85", "H -1.86 1.27 -2.65", "H 2.73 -0.32 -2.64", "H 1.81 4.45 -2.65", "H -0.95 -3.52 -2.66", "H -1.56 0.88 -6.69", "H 1.07 -0.52 -6.38", "H -2.83 -2.40 -5.15", "H 3.92 3.19 -4.82", "H -3.03 3.06 -4.74", "H -1.05 4.22 -4.00", "H 2.48 -3.31 -4.73", "H 4.47 -2.16 -4.00", "H 4.00 -4.14 -2.90", "H 1.78 6.06 -3.26"]}}, "run_times": ["r²SCAN+rVV10 and ωB97M-V on capped clusters or the free adsorbate, in a quadruple-zeta basis, in the DFT code (41 atoms): 10 s on one H100.", "r²SCAN+rVV10 and ωB97M-V on capped clusters or the free adsorbate, in a quadruple-zeta basis, in the DFT code (5 atoms): 3 s on 16 vCPUs (AMD EPYC).", "MP2 on capped clusters or the adsorbate, in triple- and quadruple-zeta bases, in the DFT code (41 atoms): 95 s on one H200.", "MP2 on capped clusters or the adsorbate, in triple- and quadruple-zeta bases, in the DFT code (5 atoms): 3 s on 16 vCPUs (AMD EPYC).", "the RPA on PBEsol's orbitals, for capped clusters or the adsorbate, in triple- and quadruple-zeta bases, in the DFT code (41 atoms): 102 s on one H100.", "the RPA on PBEsol's orbitals, for capped clusters or the adsorbate, in triple- and quadruple-zeta bases, in the DFT code (5 atoms): 4 s on 16 vCPUs (AMD EPYC).", "CCSD(T) on capped clusters or the free adsorbate, in a triple-zeta basis, in the DFT code (41 atoms): 29 s on one H100.", "CCSD(T) on capped clusters or the free adsorbate, in a triple-zeta basis, in the DFT code (5 atoms): 2 s on 16 vCPUs (AMD EPYC).", "the RPA on PBEsol's orbitals, in the DFT code (152 atoms): 75 s on one H200.", "the RPA on PBEsol's orbitals, in the DFT code (147 atoms): 77 s on one H100.", "the RPA on PBEsol's orbitals, for the free adsorbate, in the DFT code (5 atoms): 13 s on one H200."]}